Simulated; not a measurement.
{"formula": "Ce3Al4Si6", "space_group": "P-3m1", "property": "band gap", "method": {"name": "HSE06, without phonons or spin–orbit coupling", "program": "dft", "known_error": "In our tests HSE06 closed several narrow gaps, of up to 0.3 eV, and an optical one of 0.75 eV. A zero can also be false where the real crystal has a lower symmetry."}, "notes": ["The remaining notes are on the crystal's structure and ground state.", "r²SCAN leaves the 4f electron of trivalent Ce at the Fermi level, which can make an insulator a metal. A partly filled 4f shell has several states in r²SCAN, and a calculation can end in one that is up to 0.1 eV per atom above the lowest.", "r²SCAN can give a metal moments that are too large, or that the real one lacks, and can choose the wrong order."], "caution": "The crystal's structure or ground state is in some doubt; see the notes after the results.", "values": {"band_gap_eV": 0.0}, "structure": {"cell": {"a": 4.167, "c": 18.148}, "sites": [["Ce", "1a", 0, 0, 0], ["Ce", "2c", 0, 0, 0.3888], ["Al", "2d", "1/3", "2/3", 0.1413], ["Al", "2d", "1/3", "2/3", 0.7557], ["Si", "2d", "1/3", "2/3", 0.2813], ["Si", "2d", "1/3", "2/3", 0.5038], ["Si", "2d", "1/3", "2/3", 0.8964]], "relaxed_in": "r²SCAN", "starting_structure": "a calculated one from the Materials Project"}, "ground_state": {"method": "r²SCAN", "program": "dft", "energy_above_hull_meV_per_atom": 0, "band_gap_eV": 0.0, "magnetic_order": "ferromagnetic", "kind_of_order_is_decided_in_this_method": false}, "notes_on_the_results": {"notes": ["Neither spin has a gap at the Fermi level in HSE06.", "The remaining notes are on the crystal's structure and ground state.", "The magnetic order is undecided, since the lowest states are too close to rank with confidence.", "A distortion to a lower symmetry shifts atoms by up to 0.01 Å, which is averaged out in the structure that is given."]}, "run_times": {"this_property": ["HSE06 single point with band energies, 2 runs (13 atoms, 60 k-points, bands at 12 k-points, spin-polarised): 24 to 74 min each on 16 vCPUs (AMD EPYC).", "PBEsol+U single point, 2 runs (13 atoms, 12 k-points, spin-polarised): 14 to 87 s each on 4 vCPUs (AMD EPYC).", "PBEsol+U search for the lowest filling of the orbitals (13 atoms, 12 k-points, spin-polarised, light settings): 32 s on 4 vCPUs (AMD EPYC).", "Together these used 26 vCPU-hours."]}}